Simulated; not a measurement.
{"formula": "Cr4GeSe8", "space_group": "R-3m", "property": "band gap", "method": {"name": "HSE06, without phonons or spin–orbit coupling", "program": "dft", "known_error": "In our tests HSE06 left no gap in two magnets that are measured to have one of about 1 eV or more."}, "notes": ["The calculation keeps the crystal's symmetry, so it could miss a gap that needs orbitals or charges to order, or atoms to pair.", "The remaining notes are on the crystal's structure and ground state.", "Without a U, r²SCAN can turn an insulating sulfide or selenide with moments into a metal, as r²SCAN did GaV₄S₈ in our tests, though most such metals had no gap in HSE06 either.", "r²SCAN can give a metal moments that are too large, or that the real one lacks, and can choose the wrong order."], "caution": "The crystal's structure or ground state is in some doubt; see the notes after the results.", "values": {"band_gap_eV": 0.0}, "structure": {"cell": {"a": 7.177, "c": 19.221}, "sites": [["Cr", "3a", 0, 0, 0], ["Cr", "9e", 0.5, 0, 0], ["Ge", "3b", 0, 0, 0.5], ["Se", "6c", 0, 0, 0.2583], ["Se", "18h", 0.1656, 0.8344, 0.5916]], "relaxed_in": "r²SCAN", "starting_structure": "a calculated one from the Alexandria database"}, "ground_state": {"method": "r²SCAN", "program": "dft", "energy_above_hull_meV_per_atom": 88, "band_gap_eV": 0.0, "magnetic_order": "ferromagnetic", "kind_of_order_is_decided_in_this_method": false}, "notes_on_the_results": {"notes": ["Neither spin has a gap at the Fermi level in HSE06.", "The remaining notes are on the crystal's structure and ground state.", "Another structure of this formula, one built by analogy with a form of GeV₄Se₈, in space group F-43m, lies 73 meV per atom below the crystal.", "The magnetic order is undecided, since the lowest states are too close to rank with confidence."]}, "run_times": {"this_property": ["HSE06 single point with band energies (13 atoms, 4×4×4 k-mesh, bands at 6 k-points, spin-polarised): 2.1 min on 16 vCPUs (AMD EPYC).", "HSE06 single point with band energies (13 atoms, 4×4×4 k-mesh, bands at 6 k-points, spin-polarised): 1.7 min on 32 vCPUs (AMD EPYC).", "PBEsol+U single point (13 atoms, 2×2×2 k-mesh, spin-polarised): 12 s on 4 vCPUs (AMD EPYC).", "PBEsol+U search for the lowest filling of the orbitals (13 atoms, 2×2×2 k-mesh, spin-polarised, light settings): 3.0 min on 4 vCPUs (AMD EPYC).", "PBEsol+U single point, 5 runs (13 atoms, 2×2×2 k-mesh, spin-polarised): 9 to 13 s each on 4 vCPUs (AMD EPYC), summing to 55 s.", "Together these used 1.7 vCPU-hours."]}}